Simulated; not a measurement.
{"material": "amorphous In₅₁Si₂₉Zn₁₅Ga₅ oxide", "family": "amorphous oxide semiconductors", "design": {"base": "In", "second": "Si", "second_percent": 29, "third": "Zn", "third_percent": 15, "fourth": "Ga", "fourth_percent": 5}, "nominal_atomic_percent": {"Ga": 1.95, "In": 19.84, "O": 61.09, "Si": 11.28, "Zn": 5.84}, "method": "One cell of this glass, which learned potentials quenched from the melt and DFT then relaxed. One cell's values scatter about the glass's. Springs kept the hot anions from pairing. So fast a quench leaves more disorder than a real glass has, and the composition may really crystallise or unmix. VASP then calculated the cells in r²SCAN+rVV10 at one k-point, without spin. A cell counts as relaxed if no force is over 0.15 eV/Å. A learned potential proposes how the ions follow a strain or a field, and directions in which it slides are pinned. That can leave one cell's modulus a fifth too high. The moduli are Voigt's averages, an upper bound. Neighbours are counted within 1.32 times the cation's usual distance to its three nearest anions, and their means are over the cations. The mean bond length averages each kind of bond's median. The formation energy is from the elements' crystals and molecules, whose runs had their own cutoff and k-meshes, with no correction. The electrons' responses are plain r²SCAN's. ε∞ is from our DFT code, by perturbation theory on a 3×3×3 mesh, with the cells as VASP had relaxed them. The ions' part of κ is VASP's, with Born charges from a finite field at one k-point. The spectrum is VASP's, of independent electrons on a 3×3×3 mesh, with the empty bands raised by HSE06's shift. Tauc's line is fitted where α is 30,000 to 200,000 per cm, and no gap is given where it ends well below the cells' lowest transitions. The index is at 633 nm, from our DFT code's ε∞, with that spectrum's dispersion.", "check_against_measurements": {"summary": "Against measurements on dense films and bulk glasses of oxides and oxynitrides, this method's mean error, and its root-mean-square error in a change, were: density 1% low and 5% (45 cases); Young's modulus 18% low and 21% (29 cases); index 1% high and 3% (34 cases); dielectric constant κ 3% low and 37% (76 cases); Tauc gap 13% low and 23% (31 cases, and 1 with no value). Over amorphous materials of all sorts, they were 1% high and 2% for 50 bond lengths, and 1% high and 13% for 53 coordination numbers. No formation energy or thermal conductivity was compared. Those cases had ε∞ from VASP's finite field at one k-point, so the index and κ with our DFT code's ε∞ haven't been compared with measurements.", "properties": {"density": {"bar": "met", "least_change_taken_as_resolved": "12%"}, "Young's modulus": {"bar": "missed, with an error in a change of 21% (23% among films), against a bar of 11% and 64% for predicting no change", "least_change_taken_as_resolved": "26%"}, "refractive index": {"bar": "missed, with an error in a change of 4.1% among films, against a bar of 3.5% and 19% for predicting no change", "least_change_taken_as_resolved": "7%"}, "dielectric constant κ": {"bar": "missed, with an error in a change of 37% (45% among films), against a bar of 15% and 90% for predicting no change", "least_change_taken_as_resolved": "57%"}, "mean bond length": {"bar": "missed, with an error in a change of 2.7% among films, against a bar of 2% and 22% for predicting no change", "least_change_taken_as_resolved": "4%"}, "mean coordination number": {"bar": "missed, with an error in a change of 13% (15% among films), against a bar of 10% and 69% for predicting no change", "least_change_taken_as_resolved": "17%"}}}, "atoms_in_the_cell": {"Ga": 2, "In": 20, "O": 61, "Si": 11, "Zn": 6}, "density_g_per_cm3": 5.245, "youngs_modulus_gpa": 102.768, "mean_coordination": 4.872, "mean_bond_length_angstrom": 2.002, "formation_energy_ev_per_atom": -2.14, "static_dielectric_constant": 11.148, "refractive_index": 1.91, "bulk_modulus_gpa": 91.051, "shear_modulus_gpa": 39.168, "electronic_dielectric_constant": 3.527, "hse06_gap_between_levels_at_gamma_ev": 3.192, "failures": [], "structure_from_the_learned_potential": {"cubic_cell_side_angstrom": 10.96, "positions_angstrom": {"Ga": [[10.801, 7.696, 8.524], [0.377, 5.256, 6.994]], "In": [[8.38, 7.983, 0.172], [6.397, 9.184, 3.069], [5.298, 5.585, 6.22], [9.272, 2.214, 6.808], [2.481, 5.841, 1.42], [8.596, 10.932, 1.336], [5.915, 2.308, 5.7], [9.982, 2.567, 10.306], [0.171, 2.063, 3.55], [9.199, 10.638, 4.915], [7.781, 2.264, 3.25], [8.08, 7.968, 6.549], [3.821, 3.112, 3.538], [6.686, 10.79, 7.772], [2.415, 4.751, 9.393], [3.889, 1.451, 9.583], [9.839, 10.588, 8.821], [5.334, 6.583, 0.448], [6.635, 5.741, 3.32], [0.999, 8.187, 5.406]], "O": [[0.809, 9.325, 8.294], [9.498, 0.826, 3.067], [2.375, 3.848, 0.609], [0.338, 5.518, 3.043], [6.684, 7.46, 1.934], [7.236, 6.373, 10.434], [2.785, 4.926, 3.353], [1.223, 5.987, 5.502], [3.931, 7.235, 1.995], [8.778, 6.147, 3.13], [6.528, 3.898, 6.986], [7.256, 9.755, 10.875], [9.765, 4.805, 1.053], [5.549, 2.918, 10.299], [5.152, 0.709, 6.771], [4.003, 3.913, 5.787], [9.334, 0.661, 10.551], [3.574, 5.976, 10.533], [5.904, 4.772, 1.417], [3.501, 8.788, 8.23], [5.247, 8.324, 10.029], [1.712, 4.002, 7.433], [6.238, 3.679, 4.004], [10.673, 1.113, 5.576], [2.258, 9.822, 6.178], [7.867, 8.942, 4.582], [0.202, 2.29, 1.121], [6.179, 8.721, 7.572], [2.492, 0.327, 8.367], [4.585, 1.261, 4.184], [4.797, 2.442, 1.757], [0.827, 6.48, 0.406], [1.026, 3.548, 4.729], [9.676, 6.247, 9.907], [4.906, 10.043, 1.148], [4.542, 9.121, 3.934], [4.768, 6.506, 7.957], [1.04, 6.303, 8.394], [3.745, 3.135, 8.354], [8.633, 10.066, 7.056], [9.521, 8.663, 9.461], [7.886, 1.56, 5.274], [9.463, 3.59, 3.405], [9.216, 8.963, 1.716], [7.965, 6.25, 7.945], [6.937, 0.201, 2.684], [7.187, 6.26, 5.425], [10.221, 7.442, 6.735], [5.355, 10.922, 9.551], [8.35, 4.016, 9.51], [9.84, 4.219, 6.726], [7.783, 1.557, 8.174], [2.515, 1.288, 0.081], [2.627, 1.806, 6.146], [10.559, 9.146, 4.329], [10.629, 1.539, 8.347], [0.295, 4.195, 9.92], [7.439, 2.564, 1.219], [2.146, 2.042, 2.663], [4.817, 6.508, 4.334], [2.313, 7.676, 3.928]], "Si": [[2.311, 9.791, 7.836], [1.84, 2.361, 1.054], [9.801, 4.982, 2.676], [4.923, 8.038, 8.388], [10.738, 5.42, 10.852], [5.965, 3.198, 0.899], [3.007, 3.18, 6.873], [1.382, 5.001, 4.206], [3.865, 7.666, 3.596], [8.224, 5.62, 9.388], [5.647, 9.823, 10.718]], "Zn": [[1.084, 1.174, 7.039], [6.734, 3.069, 8.805], [4.955, 0.599, 2.332], [3.713, 0.115, 5.52], [9.347, 8.018, 3.384], [8.152, 4.961, 6.438]]}}, "structure_relaxed_by_dft": {"cubic_cell_side_angstrom": 10.92, "positions_angstrom": {"Ga": [[10.771, 7.643, 8.533], [0.376, 5.252, 6.975]], "In": [[8.356, 7.946, 0.195], [6.347, 9.169, 3.089], [5.274, 5.563, 6.204], [9.236, 2.203, 6.797], [2.459, 5.866, 1.411], [8.576, 10.893, 1.33], [5.869, 2.273, 5.685], [9.941, 2.562, 10.257], [0.177, 2.053, 3.545], [9.146, 10.604, 4.906], [7.745, 2.256, 3.24], [8.054, 7.92, 6.529], [3.807, 3.106, 3.529], [6.667, 10.72, 7.756], [2.436, 4.74, 9.347], [3.871, 1.458, 9.54], [9.836, 10.541, 8.788], [5.316, 6.574, 0.463], [6.597, 5.732, 3.317], [0.99, 8.143, 5.421]], "O": [[0.799, 9.285, 8.243], [9.468, 0.819, 3.063], [2.377, 3.859, 0.606], [0.341, 5.511, 3.039], [6.659, 7.459, 1.941], [7.218, 6.335, 10.414], [2.795, 4.933, 3.32], [1.272, 5.97, 5.497], [3.918, 7.257, 1.998], [8.735, 6.132, 3.114], [6.5, 3.868, 6.946], [7.232, 9.72, 10.843], [9.726, 4.816, 1.039], [5.519, 2.924, 10.252], [5.142, 0.637, 6.717], [3.978, 3.914, 5.731], [9.341, 0.643, 10.521], [3.562, 5.986, 10.498], [5.882, 4.768, 1.424], [3.481, 8.744, 8.219], [5.235, 8.289, 9.993], [1.693, 3.959, 7.399], [6.212, 3.672, 3.991], [10.633, 1.112, 5.557], [2.269, 9.761, 6.148], [7.805, 8.916, 4.592], [0.189, 2.326, 1.127], [6.142, 8.656, 7.533], [2.482, 0.331, 8.339], [4.589, 1.251, 4.146], [4.773, 2.444, 1.739], [0.806, 6.5, 0.393], [1.05, 3.535, 4.708], [9.653, 6.212, 9.815], [4.865, 9.99, 1.151], [4.481, 9.153, 3.973], [4.714, 6.441, 7.953], [1.1, 6.284, 8.376], [3.761, 3.127, 8.287], [8.612, 10.002, 7.05], [9.493, 8.633, 9.459], [7.849, 1.549, 5.265], [9.429, 3.58, 3.398], [9.206, 8.932, 1.725], [7.878, 6.214, 7.901], [6.913, 0.206, 2.662], [7.153, 6.237, 5.389], [10.186, 7.326, 6.738], [5.337, 10.889, 9.518], [8.324, 3.984, 9.464], [9.801, 4.202, 6.704], [7.746, 1.532, 8.152], [2.488, 1.286, 0.068], [2.65, 1.772, 6.084], [10.495, 9.097, 4.377], [10.606, 1.54, 8.321], [0.313, 4.176, 9.875], [7.426, 2.57, 1.2], [2.145, 2.038, 2.653], [4.787, 6.547, 4.347], [2.262, 7.683, 3.89]], "Si": [[2.31, 9.756, 7.805], [1.83, 2.371, 1.048], [9.764, 4.973, 2.664], [4.893, 7.98, 8.366], [10.708, 5.408, 10.791], [5.945, 3.2, 0.889], [2.99, 3.158, 6.814], [1.402, 4.996, 4.191], [3.822, 7.681, 3.597], [8.183, 5.591, 9.339], [5.622, 9.785, 10.682]], "Zn": [[1.098, 1.181, 6.996], [6.694, 3.056, 8.757], [4.909, 0.601, 2.293], [3.761, 10.909, 5.415], [9.3, 7.99, 3.391], [8.122, 4.927, 6.378]]}}, "run_times": ["r²SCAN response to a field in our DFT code, 4 runs (100 to 103 atoms): 27 to 31 s each on one H100."]}